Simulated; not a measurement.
{"formula": "BiInS3", "space_group": "Pnma", "property": "Seebeck coefficient against doping and temperature", "of": {"carriers": "electrons"}, "method": {"name": "Boltzmann equation at a constant relaxation time, on HSE06's bands with spin–orbit coupling, as our own script fitted them to its levels and r²SCAN's", "program": "The DFT code and BoltzTraP2 26.3.1", "known_error": "In our only tests with gaps over 1 eV in r²SCAN, on three oxides and TiCoSb, whose gaps reach 2.2 eV, it fell short of all 14 measured coefficients, typically by a third. Our checks add no k-points between the lines that a note describes, so a value can occasionally be off by several times what they show, above all where many bands cross near an edge, as in a supercell."}, "notes": ["Each mass is that of one parabolic band with as many electrons and the same conductivity or Seebeck coefficient.", "The values without an axis are for grains of all orientations side by side.", "While one sign of carrier conducts, the coefficient depends on how the relaxation time changes with energy, and not on its length. The second set of values has scattering in proportion to the density of states, which in doped crystals missed measurements by more, nearly always falling short, and sometimes had the wrong sign.", "The highest power factor is sought among the dopings of 10¹⁷ to 10²¹ per cm³ that give the coefficient the carriers' own sign, and leave the Fermi level within 0.5 eV of the gap.", "Doping only moves the Fermi level in the static crystal's bands, which is crude at 10²¹ per cm³. Phonon drag and polarons are left out, and whether the crystal can be so doped or so heated isn't calculated.", "The remaining notes are on the crystal's structure and ground state.", "Without spin–orbit coupling, the gap in r²SCAN+rVV10 of a compound of Pb, Bi or Po can be far wider than the real one, as it is in PbTe and Bi₂Te₃.", "With spin–orbit coupling a gap in r²SCAN+rVV10 is usually too narrow, so it needn't be nearer the real one than the gap without."], "caution": "The crystal's structure or ground state is in some doubt; see the notes after the results.", "values": {"net_doping_per_cm3": [1e+18, 1e+19, 1e+20, 1e+21], "seebeck_coefficient_microvolt_per_K": {"300 K": [-426, -234, -84, -18], "600 K": [-520, -324, -146, -39], "900 K": [-576, -379, -192, -62]}, "seebeck_coefficient_with_scattering_by_density_of_states_microvolt_per_K": {"300 K": [-374, -184, -45, -1], "600 K": [-461, -266, -92, 6], "900 K": [-514, -317, -131, 2]}, "seebeck_coefficient_by_axis_microvolt_per_K": {"a": {"300 K": [-438, -246, -96, 2], "600 K": [-540, -344, -164, -25], "900 K": [-594, -396, -206, -55]}, "b": {"300 K": [-427, -235, -85, -19], "600 K": [-523, -327, -150, -41], "900 K": [-581, -384, -197, -63]}, "c": {"300 K": [-416, -224, -73, -38], "600 K": [-500, -304, -120, -54], "900 K": [-548, -351, -162, -64]}}, "conductivity_over_relaxation_time_1e18_per_ohm_m_s": {"300 K": [0.052, 0.51, 4.5, 23], "600 K": [0.045, 0.45, 4.0, 23], "900 K": [0.039, 0.39, 3.6, 21]}, "conductivity_over_relaxation_time_by_axis_1e18_per_ohm_m_s": {"a": {"300 K": [0.023, 0.23, 2.3, 13], "600 K": [0.022, 0.22, 2.2, 13], "900 K": [0.021, 0.21, 2.1, 13]}, "b": {"300 K": [0.089, 0.88, 7.8, 47], "600 K": [0.079, 0.78, 7.2, 45], "900 K": [0.07, 0.69, 6.5, 42]}, "c": {"300 K": [0.043, 0.42, 3.3, 10], "600 K": [0.034, 0.33, 2.7, 9.8], "900 K": [0.026, 0.26, 2.2, 9.3]}}, "undoped_seebeck_coefficient_microvolt_per_K": {"900 K": -553}, "undoped_seebeck_coefficient_with_scattering_by_density_of_states_microvolt_per_K": {"900 K": -987}, "undoped_seebeck_coefficient_by_axis_microvolt_per_K": {"a": {"900 K": -517}, "b": {"900 K": -708}, "c": {"900 K": -255}}, "undoped_conductivity_over_relaxation_time_1e18_per_ohm_m_s": {"900 K": 0.00012}, "undoped_conductivity_over_relaxation_time_by_axis_1e18_per_ohm_m_s": {"a": {"900 K": 6.5e-05}, "b": {"900 K": 0.00019}, "c": {"900 K": 9.2e-05}}, "undoped_carriers_of_each_sign_per_cm3": {"900 K": 2300000000000000.0}, "fermi_level_above_the_conduction_band_bottom_eV": {"300 K": [-0.06, 0.0, 0.11, 0.43], "600 K": [-0.19, -0.06, 0.09, 0.42], "900 K": [-0.33, -0.15, 0.05, 0.39]}, "conductivity_mass_in_electron_masses": {"300 K": [0.55, 0.56, 0.63, 1.2], "600 K": [0.62, 0.63, 0.7, 1.2], "900 K": [0.72, 0.73, 0.79, 1.3]}, "seebeck_mass_in_electron_masses": {"300 K": [0.59, 0.59, 0.63, 0.6], "600 K": [0.61, 0.62, 0.63, 0.66], "900 K": [0.63, 0.63, 0.64, 0.7]}, "highest_power_factor_over_relaxation_time_1e10_W_per_m_K2_s": {"300 K": 3.4, "600 K": 8.6, "900 K": 14}, "doping_at_that_power_factor_per_cm3": {"300 K": 4e+19, "600 K": 9e+19, "900 K": 2e+20}, "seebeck_coefficient_at_that_power_factor_microvolt_per_K": {"300 K": -134, "600 K": -151, "900 K": -159}, "gap_of_these_bands_eV": 1.83}, "structure": {"cell": {"a": 9.333, "b": 3.903, "c": 13.11}, "sites": [["Bi", "4c", 0.0166, 0.25, 0.155], ["In", "4c", 0.1571, 0.25, 0.5428], ["S", "4c", 0.1605, 0.25, 0.9776], ["S", "4c", 0.3053, 0.25, 0.7095], ["S", "4c", 0.4965, 0.25, 0.1153]], "relaxed_in": "r²SCAN+rVV10", "starting_structure": "a calculated one from the Alexandria database"}, "ground_state": {"method": "r²SCAN+rVV10", "program": "dft", "energy_above_hull_meV_per_atom": 0, "magnetic_order": "none"}, "notes_on_the_results": {"notes": ["The bands are r²SCAN's, corrected by a fit to HSE06's own levels at 36 k-points. Near the edges the fit misses a point that is left out of it by about 7 meV, on average.", "The bands have a gap of 1.83 eV, against a gap of 1.44 eV in r²SCAN with spin–orbit coupling.", "The sums count the calculated bands' states within 1.2 eV of the band edges, with BoltzTraP2's limit on the Fermi function's argument (fd._FD_XMAX) set to 60. For the second set, our script finds the mean squared velocity at each energy in bins of 0.005 meV, on up to eight randomly shifted k-meshes.", "BoltzTraP2 interpolated the bands from 891 k-points that symmetry leaves distinct, and misses further points near the edges by about 1 meV. The crystal's lattice planes lie up to 13.1 Å apart, so each k-point near a band edge was put on a line of 16 across the zone, at right angles to those planes. As a check, the sums were repeated with lines of half as many, and with a Fourier series that is smoother from one line to the next, each time with other random shifts. That changes the given tables of Seebeck coefficients and conductivities by 4% or less, with a coefficient's size taken as at least 86 μV/K and at most 500.", "The undoped values hang on the gap, and the coefficient above all on the assumption that electrons and holes have the same relaxation time. At 900 K they hold only for a perfect crystal, since a real one's defects can outnumber so few carriers. At 300 and 600 K so few carriers cross the gap that they aren't given.", "The remaining notes are on the crystal's structure and ground state.", "Learned potentials relaxed some other structures of this formula and put them higher, and DFT didn't calculate them, so one may still be lower."]}, "run_times": {"this_property": ["r²SCAN single point, 2 runs (20 atoms): 10 s (20 k-points) and 20 s (84 k-points) on 4 vCPUs (AMD EPYC).", "r²SCAN single point with band energies, 2 runs (20 atoms, 20 k-points): 10 s (bands at 32 k-points) and 13 s (bands at 67 k-points) on 16 vCPUs (AMD EPYC).", "r²SCAN single point with band energies, 2 runs (20 atoms, 20 k-points): 15 s (bands at 10 k-points) and 16 s (bands at 17 k-points) on 4 vCPUs (AMD EPYC).", "r²SCAN+SOC single point with band energies, 16 runs (20 atoms, 20 k-points): from 15 s (bands at 5 k-points) to 4.1 min (bands at 75 k-points) on 16 vCPUs, summing to 25 min.", "Gaussian-process model of a hybrid's correction to the bands, 3 runs: 2 to 3 s each on 4 vCPUs (Intel Xeon), summing to 7 s.", "HSE06+SOC single point with band energies, 4 runs (20 atoms, 10 k-points, light settings): from 2.3 min (bands at 6 k-points) to 3.1 min (bands at 9 k-points) on 32 vCPUs (AMD EPYC), summing to 11 min.", "BoltzTraP2, band interpolation and Boltzmann transport, 3 runs (20 atoms, 19 bands): from 25 s (467 irreducible k-points) to 33 s (891 irreducible k-points) on 4 vCPUs (Intel Xeon), summing to 86 s.", "Together these used 13 vCPU-hours."]}}